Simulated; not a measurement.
{"formula": "Al2W3O12", "space_group": "Pbcn", "property": "relaxed structure and ground state", "method": {"name": "AM05", "program": "VASP 6.6.1", "in_general": "The crystal is relaxed with density functional theory in VASP, a plane-wave PAW code, using AM05, a GGA functional, with spin. DFT starts from a learned potential's guess (PET-MAD or PET-OMat) where that lies near the starting structure, and from the starting structure too where the guess goes far. A few collinear magnetic orders are tried wherever a moment survives, and the relaxation keeps the starting symmetry unless such an order lowers it. All this is at 0 K, for perfectly ordered crystals, without zero-point energy, spin–orbit coupling, a Hubbard U or long-range dispersion forces. VASP gives the energies, forces and stresses, and our own optimiser moves the atoms and the cell, with the stress corrected for the finite cutoff."}, "values": {"volume_Å3_per_atom": 15.77, "density_g_per_cm3": 4.94, "band_gap_eV": 4.51, "least_direct_gap_eV": 4.56, "magnetic_order": "none"}, "structure": {"cell": {"a": 12.762, "b": 9.121, "c": 9.215}, "sites": [["Al", "8d", 0.1181, 0.2503, 0.0329], ["W", "4c", 0, 0.5256, 0.25], ["W", "8d", 0.1443, 0.107, 0.3839], ["O", "8d", 0.0228, 0.186, 0.4333], ["O", "8d", 0.0678, 0.3624, 0.8757], ["O", "8d", 0.0924, 0.413, 0.1584], ["O", "8d", 0.1385, 0.0852, 0.9124], ["O", "8d", 0.1647, 0.141, 0.196], ["O", "8d", 0.2456, 0.1853, 0.491]], "relaxed_in": "AM05", "starting_structure": "a calculated one from the Materials Project", "before_relaxation": {"space_group": "Pbcn", "cell": {"a": 12.608, "b": 9.087, "c": 9.165}, "sites": [["Al", "8d", 0.1197, 0.2502, 0.035], ["W", "4c", 0, 0.524, 0.25], ["W", "8d", 0.1449, 0.1025, 0.3806], ["O", "8d", 0.02, 0.1808, 0.4262], ["O", "8d", 0.0644, 0.365, 0.8827], ["O", "8d", 0.0966, 0.4091, 0.1653], ["O", "8d", 0.14, 0.0914, 0.9075], ["O", "8d", 0.1708, 0.1366, 0.1924], ["O", "8d", 0.2445, 0.1818, 0.4933]]}}, "notes_on_the_results": {"notes": ["Relaxed Al₂W₃O₁₂: space group Pbcn, 68 atoms in the primitive cell, 15.77 Å³ per atom, 4.94 g/cm³", "Neighbours: Al has 6 O at 1.88 to 1.92 Å [AlO₆ octahedron]. W1 and W2 have 4 O at 1.77 to 1.78 Å [WO₄ tetrahedron]. O1, O2, O3, O4, O5 and O6 have 1 W at 1.77 to 1.78 Å and 1 Al at 1.88 to 1.92 Å (W–O–Al 145 to 171°). The shortest Al–W distance is 3.50 Å.", "Elemental O couldn't be calculated in AM05, so there is no formation energy.", "Magnetism: no moments survive from a start with parallel spins.", "Band gap (AM05): 4.51 eV, indirect, from Γ to a point near k = (0, 0.42, 0). At their nearest, the two edges' k-points lie 0.29 Å⁻¹ apart. The least direct gap is 4.56 eV, at Γ. Here k is in the reciprocal axes of the conventional cell."]}, "run_times": {"this_calculation": ["The learned potential PET-MAD, first guess at the structure, which DFT may not use (68 atoms): 32 s on 4 vCPUs (AMD EPYC).", "VASP, AM05 single point, 2 runs (68 atoms): 24 min (24 k-points) and 2.1 h (4 k-points, spin-polarised, light settings) on 32 vCPUs (AMD EPYC).", "The learned potential PET-OMat, finite-difference Hessian to precondition DFT's relaxation (68 atoms): 35 s on 4 vCPUs (AMD EPYC).", "VASP, AM05 relaxation (68 atoms, 4 k-points, 5 steps): 1.7 h on 32 vCPUs (AMD EPYC).", "VASP, AM05 single point with band energies (68 atoms, 8 k-points, bands at 63 k-points): 51 min on 32 vCPUs (AMD EPYC).", "Together these used 161 vCPU-hours."]}}